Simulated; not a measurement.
{"fragment": "Ru(cymene)(tmm)", "formula": "RuC14H20", "covered_by": "tmm*, 3 in the cell, or 1.9 a nm²", "abbreviations": {"tmm": "trimethylenemethane, C4H6", "cymene": "p-cymene, C10H14"}, "face": "Ru(0001)", "about": "Part of a network of reactions for the thermal atomic layer deposition of Ru on itself. The slab was cut from the crystal at rev-vdW-DF2's lattice (a = 2.711, c = 4.276 Å), and is 6.4 Å thick, with its lowest 50% of atoms held. In rev-vdW-DF2's tests of this slab with Cl, CO and an adatom, a finer k-mesh than the energies' moved an energy of adsorption by up to 0.01 eV (0.5%), a wider cell (where the site was the same) by 0.01 eV (0.6%), and more held layers by 0.07 eV (3.3%), where the percentages are of those energies' mean size.", "method": "Plane-wave PAW DFT in our DFT code. rev-vdW-DF2 made the structures and vibrations, from starts that learned potentials proposed, and r²SCAN+rVV10, optB88-vdW and RPBE are single points on those structures. optB88-vdW is close kin to rev-vdW-DF2, so their agreement shows little. RPBE has no dispersion, so it binds large fragments too weakly, to the slab and to each other. A star marks what is adsorbed. Energies are electronic, with no zero-point energy unless they say so. PET-MAD ran with D3 dispersion. The slab is Ru100, with its lowest 50 atoms held, in a cell of 1.59 nm² by 27.5 Å, with a dipole correction. Its k-mesh is 2×2 shifted for structures and 3×3 shifted for energies, which are extrapolated from a Gaussian smearing of 0.2 eV. Each energy had a search for lower electronic states. rev-vdW-DF2's also tested for a magnet, and the other methods have spin only where it found one. In a bond or a structure the slab's atoms are marked (s) and the layer's (l), and z is from the slab's highest atom under the layer alone. Atoms count as bonded within 1.22 times the sum of their covalent radii plus 0.1 Å, and hollows of different stacking aren't told apart. Wavenumbers are with the slab held still, so by the reduced mass the stretch of a bond to one of its atoms is too low, by up to about half where that atom is much the lighter. The layer is held still too, so the stretch of a heavy atom's bond to one of its light atoms can be several times too low. The layer's copies are spectators, and whatever the equation names is added to them. Every structure has that same count, which stay whole on the slab but are arranged anew, and its energy is taken against the layer alone, as its own search arranged it, which needn't be the lowest way. What is added can squeeze the spectators into the rest of a small cell, which can cost more than on a wide face at this coverage. Only a metal atom that is added, bare or in a complex, may bond to spectators, and not if one of its ligands is their like. Any other bond to one counts as another species, and so as another step. Whether such a layer would form, or last at a process's temperature, isn't tested here.", "the_layer_alone_in_rev-vdW-DF2": {"copies_by_their_bonds": {"C to 1 Ru (×3)": 3}}, "known_errors": ["Against 9 binding energies of H, O and small molecules on Ru, Rh and Ir, derived from measurements, the mean absolute error was 0.33 eV (29% of the mean size) in rev-vdW-DF2, 0.49 (43%) in r²SCAN+rVV10, 0.33 (29%) in optB88-vdW and 0.29 (25%) in RPBE. In rev-vdW-DF2, all of them were too strong. RPBE's error is mostly that of NH₃ and two alkanes, which it binds too weakly or not at all. In rev-vdW-DF2, 7 differences between them of over 0.2 eV (0.61 on average) were 25% off, and 100% had the right sign. So rev-vdW-DF2 missed our pass mark (0.2 eV and 25%, with differences under 50% off and 85% right in sign). Trends between faces are barely tested. No measured case had a halogen, a precursor or a large ligand, or was on Mo or a compound.", "In all 26 whole reactions that were checked against tabulated enthalpies (of metal halides, carbonyls and RuO₄), all four methods put the way from the gaseous precursor to the film too far uphill, by a mean 1.6 to 1.9 eV a molecule (47% to 57% of the mean size). Their spread doesn't show this error, and how it's shared among the steps is unknown.", "That check is of clean faces. Among spectators only two values were checked, water's binding among O on Ru and CO's barrier to burning among O on Rh (with 0.44 of a layer, against the measured 0.5), and the mean absolute error was 0.18 eV (20% of the mean size) in rev-vdW-DF2, 0.33 (37%) in r²SCAN+rVV10, 0.18 (21%) in optB88-vdW and 0.27 (30%) in RPBE. These are too few for a pass.", "A lower arrangement may exist. A fragment that is no step's reactant has seldom had such a start.", "Of 161 random states and tops on covered faces, a search twice as long from another seed found one lower by over 0.1 eV for 29 (18%), by 1.12 eV at most, and only a higher one for 25. It found one for 1 of the 2 that had none.", "In 14 random cases with no spin in the narrower cells, VASP's r²SCAN+rVV10 gave the saddles' heights over their two ends within 0.008 eV of this program's on average (1.0% of their mean size), and 0.04 eV at worst."], "search": "The learned potential PET-MAD relaxed 56 starts, and then 32 changes to the lowest. The starts brought the free molecule down onto the layer or into a hole in it, or took its poses from the clean face, so a lower form may lie behind a barrier. Another learned potential relaxed the lowest again. DFT relaxed 5 of the proposed structures.", "reaction": "Ru(cymene)(tmm)(g) → Ru(cymene)(tmm)*", "its_energy_eV": {"covered": {"rev-vdW-DF2": -0.99, "r²SCAN+rVV10": -1.19, "optB88-vdW": -1.29, "RPBE": 0.64, "range": "1.93 eV, 188% of their mean size (0.30 eV without RPBE)", "signs": "differ, but only by RPBE's"}, "clean": {"rev-vdW-DF2": -1.8, "r²SCAN+rVV10": -2.28, "optB88-vdW": -1.74, "RPBE": 1.04}}, "rise_from_the_clean_face_eV": {"rev-vdW-DF2": 0.81, "r²SCAN+rVV10": 1.1, "optB88-vdW": 0.45, "RPBE": -0.39, "range": "1.49 eV, 217% of their mean size (0.65 eV without RPBE)", "signs": "differ, but only by RPBE's"}, "in_rev-vdW-DF2": {"bonded": "no bond to the slab", "bonded_on_the_clean_face": "C to 1 Ru (×3); H to 1 Ru", "bonds_to_the_slab_Å": "none, and the nearest contact is 2.65 Å", "own_bonds_Å": {"Ru1–C2": 2.2, "Ru1–C5": 2.04, "C2–C5": 1.44, "Ru1–C6": 2.2, "C5–C6": 1.44, "Ru1–C9": 2.2, "C5–C9": 1.44, "Ru1–C16": 2.23, "C12–C16": 1.5, "Ru1–C17": 2.23, "C16–C17": 1.43, "Ru1–C19": 2.21, "C17–C19": 1.42, "Ru1–C21": 2.26, "C19–C21": 1.43, "C21–C22": 1.51, "C22–C24": 1.53, "C22–C28": 1.54, "Ru1–C32": 2.21, "C21–C32": 1.42, "Ru1–C34": 2.25, "C16–C34": 1.42, "C32–C34": 1.43}, "bader_charge_e": -0.05, "bader_charges_e": {"Ru1": 0.67, "C2": -0.17, "C5": -0.08, "C6": -0.15, "C9": -0.15, "C12": 0.04, "C16": -0.05, "C17": -0.1, "C19": -0.09, "C21": -0.07, "C22": 0.09, "C24": 0.03, "C28": 0.02, "C32": -0.1, "C34": -0.11}, "work_function_eV": {"the_layer_alone": 4.32, "with_it": 4.12}, "wavenumbers_cm-1": "25 31 38 48 54 58 66 94 107 124 132 149 184 201 233 237 259 299 320 343 356 363 373 389 404 418 429 440 440 511 554 627 649 674 717 745 752 764 793 809 819 841 854 878 880 898 904 906 929 941 960 965 987 1001 1011 1016 1034 1069 1096 1132 1132 1189 1197 1254 1283 1303 1319 1334 1343 1355 1361 1368 1382 1415 1426 1429 1435 1435 1443 1445 1452 1452 1455 1472 1508 2883 2928 2936 2944 2954 2985 2991 2999 2999 3005 3021 3025 3028 3029 3034 3082 3088 3100 3111 3117", "to_the_nearest_spectators_Å": ["H23–H(l) 2.19", "H4–H(l) 2.20", "H31–H(l) 2.38"], "structure_Å": "Ru1 0.00 0.00 4.77; C2 -1.71 0.02 3.40; H3 -1.97 1.00 2.99; H4 -1.71 -0.79 2.66; C5 -2.03 -0.27 4.77; C6 -1.83 0.84 5.66; H7 -1.93 0.68 6.73; H8 -2.10 1.84 5.30; C9 -1.51 -1.52 5.26; H10 -1.51 -2.39 4.60; H11 -1.60 -1.74 6.32; C12 2.00 -2.71 5.19; H13 3.06 -2.97 5.36; H14 1.43 -3.06 6.06; H15 1.66 -3.26 4.30; C16 1.85 -1.23 4.99; C17 1.74 -0.35 6.12; H18 1.72 -0.77 7.13; C19 1.56 1.04 5.93; H20 1.40 1.67 6.80; C21 1.57 1.63 4.62; C22 1.50 3.12 4.39; H23 1.16 3.26 3.34; C24 0.53 3.86 5.31; H25 -0.48 3.44 5.25; H26 0.86 3.81 6.36; H27 0.49 4.93 5.04; C28 2.92 3.72 4.49; H29 3.34 3.56 5.49; H30 2.89 4.80 4.30; H31 3.59 3.25 3.75; C32 1.67 0.74 3.52; H33 1.60 1.14 2.51; C34 1.85 -0.67 3.69; H35 1.93 -1.31 2.81; H(l) -0.88 3.18 2.56; H(l) -0.46 -2.60 2.56; H(l) 5.32 2.17 2.53"}, "notes": ["Ru(cymene)(tmm)* is bound differently on the clean face (C to 1 Ru (×3); H to 1 Ru), so the two faces' values are of unlike states."], "run_times": ["a search for a fragment's layers with the learned potential PET-MAD (180 atoms): 4,801 s on 16 vCPUs (Intel Xeon).", "anneals by molecular dynamics, and relaxations with a learned potential, and not DFT (130 atoms): 103 s on one shared H100.", "relaxations with a learned potential, and not DFT, 2 runs (130 to 165 atoms): 1 to 3 s each on one shared H100.", "rev-vdW-DF2 relaxation of a slab in our DFT code, 9 runs (130 to 165 atoms): 121 to 4,189 s each on 16 vCPUs (AMD EPYC, Intel Xeon).", "rev-vdW-DF2 single point on a slab in our DFT code, with a search for lower electronic states, 4 runs (130 to 165 atoms): 147 to 1,924 s each on 16 vCPUs (AMD EPYC, Intel Xeon).", "a search for a fragment's poses with the learned potential PET-MAD (135 atoms): 1,266 s on 16 vCPUs (AMD EPYC).", "a search for a fragment's poses among spectators with the learned potential PET-MAD (165 atoms): 619 s on 16 vCPUs (AMD EPYC).", "r²SCAN+rVV10 single point on a slab in our DFT code, with a search for lower electronic states, 2 runs (130 to 165 atoms): 588 to 849 s each on 16 vCPUs (AMD EPYC, Intel Xeon).", "optB88-vdW single point on a slab in our DFT code, with a search for lower electronic states, 2 runs (130 to 165 atoms): 178 to 467 s each on 16 vCPUs (Intel Xeon).", "RPBE single point on a slab in our DFT code, with a search for lower electronic states, 2 runs (130 to 165 atoms): 158 to 193 s each on 16 vCPUs (AMD EPYC, Intel Xeon).", "rev-vdW-DF2 force constants of an adsorbate by finite differences in our DFT code, 6 runs (165 atoms): 2,017 to 4,198 s each on 16 vCPUs (AMD EPYC, Intel Xeon)."]}